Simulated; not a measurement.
{"formula": "EuLuGe4N7", "space_group": "P6_3mc", "property": "relaxed structure and formation energy", "method": {"name": "r²SCAN", "program": "dft", "known_error": "On compounds other than oxides and halides in our tests, it missed measured formation enthalpies by 0.06 eV per atom and volumes by 1.6% on average. Its competing phases and elements may have used any of our builds. Put on one zero, their energies agreed within 0.13 meV per atom in nine of ten, but about one magnetic run in fifty ended in another state."}, "notes": ["The hull is built from a list of measured and predicted phases of these elements, in the same method. Most of those were relaxed by a learned potential and then loosely by DFT, which in a few left the potential's cell as it was.", "A label such as Ge1 counts that element's sites, in the structure's order.", "Our list of phases has no other structure of this formula, so none was compared.", "r²SCAN can make the volume of a compound of divalent Eu 5% too small.", "r²SCAN can choose the wrong magnetic order in a metal."], "caution": "Some of these results are doubtful; see the notes after them.", "structure": {"cell": {"a": 6.202, "c": 10.165}, "sites": [["Eu", "2b", "1/3", "2/3", 0], ["Lu", "2b", "1/3", "2/3", 0.36], ["Ge", "2a", 0, 0, 0.4315], ["Ge", "6c", 0.1731, 0.8269, 0.6686], ["N", "2a", 0, 0, 0.2401], ["N", "6c", 0.1599, 0.8401, 0.4891], ["N", "6c", 0.4971, 0.5029, 0.7243]], "relaxed_in": "r²SCAN", "before_relaxation": {"source": "a guess, made by putting other elements into another crystal's structure, and relaxing or resizing it with learned potentials", "space_group": "P6_3mc", "cell": {"a": 6.198, "c": 10.172}, "sites": [["Eu", "2b", "1/3", "2/3", 0], ["Lu", "2b", "1/3", "2/3", 0.3647], ["Ge", "2a", 0, 0, 0.4373], ["Ge", "6c", 0.1733, 0.8267, 0.674], ["N", "2a", 0, 0, 0.2452], ["N", "6c", 0.1606, 0.8394, 0.4943], ["N", "6c", 0.4967, 0.5033, 0.7315]]}}, "values": {"formation_energy_eV_per_atom": -0.687, "energy_above_hull_meV_per_atom": 0, "cohesive_energy_eV_per_atom": 4.96, "band_gap_eV": 0.0, "states_at_fermi_level_per_eV_per_atom": 0.05, "unenhanced_sommerfeld_coefficient_mJ_per_K2_per_mol_of_atoms": 0.12, "density_g_per_cm3": 7.02, "volume_Å3_per_atom": 13.02, "magnetic_order": "ferromagnetic", "kind_of_order_is_decided_in_this_method": false, "net_moment_μB_per_formula_unit": 6.99, "dimensions_of_bonding": 3, "is_polar": true, "nearest_neighbours_Å": {"Ge–N": 1.81, "Lu–N": 2.28, "Eu–N": 2.92}, "neighbours": {"Eu": "12 N (3 at 2.92, 6 at 3.10 and 3 at 3.31 Å), 9 Ge (6 at 3.54 and 3 at 3.65 Å) and 1 Lu at 3.66 Å [EuN₁₂ anticuboctahedron]", "Lu": "6 N (3 at 2.28 and 3 at 2.29 Å), 12 Ge (3 at 3.58, 3 at 3.65 and 6 at 3.66 Å) and 1 Eu at 3.66 Å [LuN₆ octahedron]", "Ge1 and Ge2": "4 N at 1.81 to 2.00 Å [GeN₄ tetrahedron]", "N1": "4 Ge (1 at 1.95 and 3 at 2.00 Å)", "N2": "2 Ge at 1.81 and 1.83 Å (113° apart), 1 Lu at 2.28 Å and 2 Eu at 3.10 Å", "N3": "2 Ge at 1.83 Å (109° apart), 1 Lu at 2.29 Å and 2 Eu at 2.92 and 3.31 Å"}, "shortest_distances_of_other_pairs_Å": {"Ge–Ge": 2.98}, "lowest_mixture_of_other_formulas": [{"formula": "Eu2Ge5N8", "space_group": "Cc", "share_of_atoms": 0.577, "formation_energy_eV_per_atom": -0.498, "structure_is_by_analogy": true}, {"formula": "Ge3N4", "space_group": "P6_3/m", "share_of_atoms": 0.269, "formation_energy_eV_per_atom": -0.164, "structure_is_from": "the Materials Project"}, {"formula": "LuN", "space_group": "Fm-3m", "share_of_atoms": 0.154, "formation_energy_eV_per_atom": -2.068, "structure_is_from": "the Materials Project"}], "energy_above_that_mixture_meV_per_atom": -38}, "notes_on_the_results": {"notes": ["DFT reaches this structure both by itself and after a learned potential has taken the relaxation's first steps. No distortion of lower symmetry was looked for, except any that an order of spins or orbitals brings, so the crystal may be unstable against one.", "The states at the Fermi level are averaged over about 0.1 eV. Its bands overlap so little that this average may be what gives it most of them, so they and the Sommerfeld coefficient are only rough.", "Through its 12 N, Eu shares faces with 4 Lu, edges with 12 Ge, and corners with 12 Eu. Through its 6 N, Lu shares faces with 4 Eu, and corners with 12 Ge. Through its 4 N, each Ge shares edges with 3 Eu, and corners with 3 Lu and 6 Ge (Ge–N–Ge 108 to 113°).", "The formation energy is relative to distorted bcc Eu (antiferromagnetic in r²SCAN), hcp Lu (ferromagnetic in r²SCAN, unlike the real metal; the moments lower that metal by about 25 meV per Lu atom), diamond Ge and N₂ molecules.", "The relaxed crystal is itself among the listed phases, one built by analogy with a form of EuYSi₄N₇.", "The magnetic order is undecided, since the lowest states are too close to rank with confidence.", "It has no gap, as the valence and conduction bands overlap, by at least 0.10 eV. r²SCAN puts europium's filled 4f states too high, which often closes a gap, and then makes its magnetic order unreliable. In that functional the crystal's electrons nearly fill whole bands, so the real one may well be a semiconductor."]}, "run_times": {"relaxation_and_ground_state": ["The learned potential PET-OMat, first guess at the structure, which DFT may not use (26 atoms): 11 s on 4 vCPUs (AMD EPYC).", "r²SCAN single point, 3 runs (26 atoms, spin-polarised): from 56 s (75 k-points, light settings) to 62 s (48 k-points) on 4 vCPUs (Intel Xeon), summing to 3.0 min.", "r²SCAN single point, 12 runs (spin-polarised): from 23 s (26 atoms, 75 k-points, light settings) to 2.3 min (52 atoms, 96 k-points, light settings) on 16 vCPUs, summing to 13 min.", "r²SCAN relaxation, 4 runs (26 atoms, spin-polarised): from 43 s (75 k-points, 5 steps) to 2.1 min (288 k-points, 2 steps) on 16 vCPUs, summing to 4.5 min.", "r²SCAN single point with band energies, 3 runs (26 atoms, 384 k-points, spin-polarised): from 26 s (bands at 9 k-points) to 97 s (bands at 88 k-points) on 16 vCPUs, summing to 3.3 min.", "Together these used 5.7 vCPU-hours."]}}